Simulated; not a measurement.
{"step": "SiH3N(CH3)2* → N(CH3)2* + SiH3*", "covered_by": "Cl*, 12 in the cell, or 8.9 a nm²", "face": "Mo₃Si(110)", "about": "Part of a network of reactions for the thermal atomic layer deposition of Mo3Si on itself. The slab was cut from the crystal at rev-vdW-DF2's lattice (a = 4.891 Å), and is 6.7 Å thick, with its lowest 44% of atoms held and Si outermost. In rev-vdW-DF2 it had the lowest surface energy of 15 endings of 5 low-index faces that aren't polar, each in its smallest cell, at chemical potentials midway between those of the film's equilibria with its two neighbouring solids. In rev-vdW-DF2's tests of this slab with Cl, CO and an adatom, a finer k-mesh than the energies' moved an energy of adsorption by up to 0.008 eV (0.5%), a wider cell (where the site was the same) by 0.005 eV (0.3%), and more held layers by 0.05 eV (3.1%), where the percentages are of those energies' mean size.", "method": "Plane-wave PAW DFT in our DFT code. rev-vdW-DF2 made the structures and vibrations, from starts that learned potentials proposed, and r²SCAN+rVV10, optB88-vdW and RPBE are single points on those structures. optB88-vdW is close kin to rev-vdW-DF2, so their agreement shows little. RPBE has no dispersion, so it binds large fragments too weakly, to the slab and to each other. A star marks what is adsorbed. Energies are electronic, with no zero-point energy unless they say so. PET-MAD ran with D3 dispersion. The slab is Mo48Si24, with its lowest 32 atoms held, in a cell of 1.35 nm² by 25 Å, with a dipole correction. Its k-mesh is 2×2 shifted for structures and 3×3 shifted for energies, which are extrapolated from a Gaussian smearing of 0.2 eV. Each energy had a search for lower electronic states. rev-vdW-DF2's also tested for a magnet, and the other methods have spin only where it found one. In a bond or a structure the slab's atoms are marked (s) and the layer's (l), and z is from the slab's highest atom under the layer alone. Atoms count as bonded within 1.22 times the sum of their covalent radii plus 0.1 Å, and hollows of different stacking aren't told apart. Wavenumbers are with the slab held still, so by the reduced mass the stretch of a bond to one of its atoms is too low, by up to about half where that atom is much the lighter. The layer is held still too, so the stretch of a heavy atom's bond to one of its light atoms can be several times too low. The layer's copies are spectators, and whatever the equation names is added to them. Every structure has that same count, which stay whole on the slab but are arranged anew, and its energy is taken against the layer alone, as its own search arranged it, which needn't be the lowest way. What is added can squeeze the spectators into the rest of a small cell, which can cost more than on a wide face at this coverage. Only a metal atom that is added, bare or in a complex, may bond to spectators, and not if one of its ligands is their like. Any other bond to one counts as another species, and so as another step. Whether such a layer would form, or last at a process's temperature, isn't tested here. Each reactant and product is at its lowest found, in a cell of its own with the whole layer. But SiH3N(CH3)2* was sought by landing the free molecule, so a lower form may lie behind a barrier. A path may pass through such a form, and the values still count from the given one.", "the_layer_alone_in_rev-vdW-DF2": {"copies_by_their_bonds": {"Cl to 1 Mo": 4, "Cl to 1 Si": 4, "Cl to 1 Mo and 1 Si": 4}}, "search": "The learned potential PET-MAD began 18 scans and 40 guesses with the bonds half made, tried tops in 112 further arrangements of the spectators, and refined the lowest. DFT tried 2 of its lowest paths, and a lower one may exist. Moves between sites, of the spectators too, are taken to be faster than the step.", "known_errors": ["Against 15 barriers of small molecules on Ru, Rh, Ir and NiAl, derived from measurements (three are those of functionals that match molecular beams, one of them RPBE), the mean absolute error was 0.41 eV (46% of the mean size) in rev-vdW-DF2, 0.50 (55%) in r²SCAN+rVV10, 0.35 (39%) in optB88-vdW and 0.16 (18%) in RPBE. On average rev-vdW-DF2 put the 7 from the gas 0.56 eV (77%) too low, the 5 splittings on the surface 0.29 eV (31%) too low and the 3 recombinations 0.28 eV (22%) too high. In rev-vdW-DF2, 29 differences between them of over 0.2 eV (0.87 on average) were 58% off, and 86% had the right sign. So rev-vdW-DF2 missed our pass mark (0.2 eV and 25%, with differences under 50% off and 85% right in sign). RPBE met it. Trends between faces are barely tested. No measured case had a halogen, a precursor or a large ligand, or was on Mo or a silicide.", "That check is of clean faces. Among spectators only two values were checked, water's binding among O on Ru and CO's barrier to burning among O on Rh (with 0.44 of a layer, against the measured 0.5), and the mean absolute error was 0.18 eV (20% of the mean size) in rev-vdW-DF2, 0.33 (37%) in r²SCAN+rVV10, 0.18 (21%) in optB88-vdW and 0.27 (30%) in RPBE. These are too few for a pass.", "A lower arrangement may exist. A fragment that is no step's reactant has seldom had such a start.", "Of 161 random states and tops on covered faces, a search twice as long from another seed found one lower by over 0.1 eV for 29 (18%), by 1.12 eV at most, and only a higher one for 25. It found one for 1 of the 2 that had none.", "In 14 random cases with no spin in the narrower cells, VASP's r²SCAN+rVV10 gave the saddles' heights over their two ends within 0.008 eV of this program's on average (1.0% of their mean size), and 0.04 eV at worst."], "outcome": "The top is a saddle that was converged on DFT's forces, with a negative curvature along its mode. DFT relaxations from its two sides gave the structures before and after it. Those could stop at 0.05 eV/Å, so either may be a shelf and no true minimum.", "top_above_the_reactants_eV": {"covered": {"rev-vdW-DF2": 2.97, "r²SCAN+rVV10": 3.22, "optB88-vdW": 3.11, "RPBE": 4.42, "range": "1.45 eV, 42% of their mean size (0.25 eV without RPBE)"}, "clean": {"rev-vdW-DF2": 1.54, "r²SCAN+rVV10": 1.66, "optB88-vdW": 1.52, "RPBE": 1.6}}, "top_above_the_free_molecule_eV": {"covered": {"rev-vdW-DF2": 2.53, "r²SCAN+rVV10": 2.7, "optB88-vdW": 2.57, "RPBE": 4.53, "range": "2.00 eV, 65% of their mean size (0.17 eV without RPBE)", "signs": "agree"}, "clean": {"rev-vdW-DF2": -0.73, "r²SCAN+rVV10": -0.8, "optB88-vdW": -0.57, "RPBE": 0.49}}, "rise_of_the_top_from_the_clean_face_eV": {"rev-vdW-DF2": 3.26, "r²SCAN+rVV10": 3.51, "optB88-vdW": 3.15, "RPBE": 4.04, "range": "0.89 eV, 26% of their mean size (0.36 eV without RPBE)", "signs": "agree"}, "rates": {"about": "By transition-state theory, at kT/h over the highest in free energy of the top and the two sides, with no tunnelling, diffusion or count of equivalent paths. Where two fragments meet, a constant is per site, and is to be multiplied by both coverages. The adsorbate's atoms vibrate harmonically on a rigid slab, with imaginary modes and those under 50 cm⁻¹ raised to that, which understates the entropy of what is loosely bound. They leave out the layer's own vibrations and the entropy of its arrangements. The products apart have no energy here, so no rise to them is counted.", "°C": [200, 300, 400], "forward": {"rev-vdW-DF2_zero_point_change_to_the_top_eV": 0.06, "rev-vdW-DF2_prefactor_over_the_top_at_300_°C_per_s": "8.9e+09", "log10_rate_constant_per_s": {"rev-vdW-DF2": [-22.2, -16.6, -12.7], "r²SCAN+rVV10": [-25.0, -18.9, -14.7], "optB88-vdW": [-23.8, -17.9, -13.8], "RPBE": [-37.7, -29.5, -23.7], "range": [15.5, 12.9, 11.0], "range_without_RPBE": [2.8, 2.3, 2.0]}}, "from_the_gas": {"about": "Of an ideal gas that is trapped at every collision, and then either leaves or takes this step, on 15 sites a nm². It assumes a free way to where the path begins, which may be a ready hole in the layer, so the real chance may be orders of magnitude lower.", "collisions_per_site_and_s_at_10_Pa": [9300.0, 8500.0, 7800.0], "log10_chance_per_collision_if_the_way_in_is_free": {"rev-vdW-DF2": [-34.4, -29.4, -25.9], "r²SCAN+rVV10": [-36.2, -30.9, -27.2], "optB88-vdW": [-34.8, -29.8, -26.2], "RPBE": [-55.7, -47.0, -40.9], "range": [21.3, 17.6, 15.0], "range_without_RPBE": [1.8, 1.5, 1.3]}}}, "in_rev-vdW-DF2": {"apart": {"SiH3N(CH3)2*": "it lies clear of the slab", "SiH3*": "Si to 1 Si"}, "along_the_path": {"before": {"eV_against_the_top_on_the_structures_mesh": -1.23, "parting_N5–Si10_Å": 1.86, "bonded": "N to 1 Si"}, "top": {"eV_against_the_top_on_the_structures_mesh": 0.0, "parting_N5–Si10_Å": 2.3, "bonded": "N to 1 Si; Si to 1 Mo and 1 Si"}, "after": {"eV_against_the_top_on_the_structures_mesh": -0.43, "parting_N5–Si10_Å": 3.09, "bonded": "N to 1 Si; Si to 1 Mo"}}, "at_the_top": {"bonds_to_the_slab_Å": {"N5–Si(s)": [1.81], "Si10–Si(s)": [2.85], "Si10–Mo(s)": [3.18]}, "own_bonds_Å": {"C1–N5": 1.47, "N5–C6": 1.48, "N5–Si10": 2.3, "Si10–H11": 1.48, "Si10–H12": 1.49, "Si10–H13": 1.5}, "bader_charge_e": -0.4, "bader_charges_e": {"C1": 0.31, "N5": -1.43, "C6": 0.3, "Si10": 2.14}, "work_function_eV": {"the_layer_alone": 5.84, "with_it": 5.04}, "wavenumbers_cm-1": "181i 113 132 151 182 212 232 278 300 334 373 389 506 572 686 802 905 984 1014 1030 1069 1109 1120 1215 1392 1417 1422 1431 1446 1453 2123 2172 2193 2926 2932 2987 2989 3067 3101", "to_the_nearest_spectators_Å": ["H3–Cl(l) 2.66", "H7–Cl(l) 2.76", "C6–Cl(l) 2.91"], "structure_Å": "C1 0.00 0.00 3.53; H2 1.02 -0.42 3.57; H3 -0.68 -0.78 3.19; H4 -0.30 0.31 4.55; N5 -0.04 1.18 2.65; C6 0.82 2.22 3.25; H7 0.81 3.15 2.67; H8 0.44 2.45 4.26; H9 1.86 1.86 3.34; Si10 -2.14 2.13 2.63; H11 -3.50 2.63 2.33; H12 -1.43 3.29 3.22; H13 -2.41 1.01 3.58; Si(s) -0.21 1.02 0.85; Mo(s) -1.88 2.39 -0.54; Cl(l) 0.49 -2.90 2.10; Cl(l) 2.24 5.25 1.58; Cl(l) 1.93 1.78 0.60"}}, "notes": ["SiH3N(CH3)2* is bound differently on the clean face (N to 1 Si; Si to 2 Mo and 2 Si; H to 1 Mo (×2)), so the two faces' values are of unlike states.", "The two faces' tops are bound in unlike ways, so their difference includes a change of path.", "In RPBE the reactant lies above the free molecule at this structure, so barriers and rates from that state mean little there."], "notes_on_the_results": {"doubts": ["The top, with the layer, moves an atom of the slab by about 1.44 Å, so it doesn't simply lie on the face as that was cut."]}, "run_times": ["a search for a fragment's layers with the learned potential PET-MAD (92 atoms): 3,029 s on 16 vCPUs (AMD EPYC).", "anneals by molecular dynamics, and relaxations with a learned potential, and not DFT (84 atoms): 100 s on one shared H100.", "relaxations with a learned potential, and not DFT (84 atoms): 2 s on one shared H100.", "rev-vdW-DF2 relaxation of a slab in our DFT code, 5 runs (84 atoms): 75 to 122 s each on 16 vCPUs (AMD EPYC).", "rev-vdW-DF2 single point on a slab in our DFT code, with a search for lower electronic states, 4 runs (84 to 97 atoms): 36 to 536 s each on 16 vCPUs (AMD EPYC, Intel Xeon).", "a search for a fragment's poses with the learned potential PET-MAD (85 atoms): 787 s on 16 vCPUs (AMD EPYC).", "a search for a step's saddles with the learned potential PET-MAD, 2 runs (85 to 97 atoms): 1,164 to 2,071 s each on 16 vCPUs (AMD EPYC).", "a search for a fragment's poses among spectators with the learned potential PET-MAD (97 atoms): 910 s on 16 vCPUs (AMD EPYC).", "rev-vdW-DF2 search for a saddle and its ends in our DFT code, with the learned potential PET-MAD choosing the steps (97 atoms): 1,092 s on 16 vCPUs (Intel Xeon).", "r²SCAN+rVV10 single point on a slab in our DFT code, with a search for lower electronic states, 2 runs (84 to 97 atoms): 141 to 197 s each on 16 vCPUs (AMD EPYC).", "optB88-vdW single point on a slab in our DFT code, with a search for lower electronic states, 2 runs (84 to 97 atoms): 66 to 96 s each on 16 vCPUs (AMD EPYC, Intel Xeon).", "RPBE single point on a slab in our DFT code, with a search for lower electronic states, 2 runs (84 to 97 atoms): 47 to 49 s each on 16 vCPUs (AMD EPYC).", "rev-vdW-DF2 force constants of an adsorbate by finite differences in our DFT code, 3 runs (97 atoms): 434 to 728 s each on 16 vCPUs (AMD EPYC, Intel Xeon)."]}